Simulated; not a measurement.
{"formula": "BaAg2ZnAl", "space_group": "Imm2", "property": "orbital make-up of the electronic states", "method": {"name": "r²SCAN, with Löwdin's projections of the states", "program": "our DFT code", "known_error": "In our tests on 61 crystals, our DFT code and VASP agreed within 0.05 eV on a centre and 1 point on a share nine times in ten, but another choice of orbitals often changes a share by 10 to 60% of itself, and typically moves a centre by 0.1 eV, or by 0.3 for an early metal's d and 0.7 for a metal's p."}, "notes": ["Our DFT code projects the states on free atoms' orbitals, made orthogonal by Löwdin's method, and our own script averages over energy, so counts and shares are approximate.", "A shell's centre is the mean energy of the middle 80% of its filled states, over all its element's atoms, and its marks are the means around their 10% and 90% points. Its count includes its share of the bonds, so a formally empty shell has one too.", "In our tests against measurement (in arXiv:1505.05245 and arXiv:2007.11150), r²SCAN put the d states of Zn and Cd 1.6 to 3.2 eV too high.", "Energies are from the Fermi level, and states are counted down to −12 eV, or −17 for Ba 5p, Zn 3d and Al 3p. A shell may have gaps between its marks, so its centre is a mean and needn't be a level. Weight in a distant band can pull a mark far out, and the centre too.", "Densities of states are of both spins, and are converged to about 5%, except beside narrow peaks and in dips. Those at the Fermi level are averaged over about 0.1 eV, so beside a steep edge they take in its tail.", "The rest of the states lies in shells that aren't named, such as most elements' outer s, or in no orbital, as between the atoms. Most metals' empty p shells aren't projected on, so their neighbours' counts and shares take in part of that weight.", "The empty d shell of Ba is projected on for the shares, and not for the counts.", "The d shell of Ba is wide enough to take in part of the neighbours' states, so its weight at the Fermi level can be too high.", "These states are calculated without spin–orbit coupling, which would split Ba 5p."], "values": {"filled_shells": {"Ba 5p": {"electrons_per_atom": 6.0, "centre_eV": -13.65, "lower_mark_eV": -13.8, "upper_mark_eV": -13.3}, "Ag 4d": {"electrons_per_atom": 9.8, "centre_eV": -5.0, "lower_mark_eV": -5.7, "upper_mark_eV": -4.0}, "Zn 3d": {"electrons_per_atom": 10.0, "centre_eV": -7.35, "lower_mark_eV": -7.5, "upper_mark_eV": -7.1}, "Al 3p": {"electrons_per_atom": 2.9, "centre_eV": -2.15, "lower_mark_eV": -5.9, "upper_mark_eV": -0.2}}, "states_at_the_fermi_level_per_eV_per_atom": 0.47, "mean_states_per_eV_per_atom_in_ranges_from_the_fermi_level": {"−1.5 to 0 eV": 0.42, "−0.3 to 0 eV": 0.46, "0 to 0.3 eV": 0.43, "0 to 1.5 eV": 0.47}, "shares_at_the_fermi_level_percent": {"Al 3p": 44, "Ba 5d": 23, "Ag 4d": 5, "the rest": 28}, "states_at_the_fermi_level_per_eV_per_atom_of_its_element": {"Ba 5d": 0.55, "Ag 4d": 0.054, "Zn 3d": 0.009, "Al 3p": 1.03}}, "structure": {"cell": {"a": 4.511, "b": 4.596, "c": 11.337}, "sites": [["Ba", "2a", 0, 0, 0], ["Ag", "2a", 0, 0, 0.3819], ["Ag", "2b", 0, 0.5, 0.2433], ["Zn", "2a", 0, 0, 0.6255], ["Al", "2b", 0, 0.5, 0.7484]], "relaxed_in": "r²SCAN", "starting_structure": "a calculated one from the Alexandria database"}, "ground_state": {"method": "r²SCAN", "program": "our DFT code", "energy_above_hull_meV_per_atom": 91, "magnetic_order": "none"}, "notes_on_the_results": {"notes": ["Within 1.5 eV of the Fermi level the density of states, per eV and atom and averaged over about 0.1 eV, is highest (0.68) at +0.75 eV. Within 1.5 eV of the Fermi level it is lowest (0.26) at −1.25 eV."]}, "run_times": {"this_property": ["Our DFT code, r²SCAN single point with density of states, 2 runs (5 atoms, 9×9×9 k-mesh, 16×16×16 k-mesh for the density of states): 35 to 39 s each on 16 vCPUs (Intel Xeon).", "Of these, the runs added for the analysis of the shells (methods run: r²SCAN) used 10 vCPU-minutes.", "Of these, the runs added for the analysis of the Fermi level (methods run: r²SCAN) used 9.3 vCPU-minutes.", "A calculation may also rest on runs that weren't added for it."]}}